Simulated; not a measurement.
{"material": "amorphous SiO₂/largely crystalline HfO₂ with an oxide layer of 75% Dy and 25% Sn", "family": "dipole layers between amorphous silica and largely crystalline hafnia", "design": {"dopant": "Dy", "codopant": "Sn", "share": 25}, "added_cations_1e14_per_cm2": {"Dy": 5.44, "Sn": 1.81}, "method": "Learned potentials made this structure. NEP89 quenched the two films, and PET-MAD relaxed them, and then, with every mass set to 25 u, melted the middle of the stack at 5000 K, held it at 3200 K for 4.5 ps, cooled it to 1400 K in 9 ps and then to 100 K, and relaxed it. r²SCAN in our DFT code at 500 eV (PAW, Γ point, dipole correction) then relaxed it for up to 12 steps, towards 0.12 eV/Å. Atoms tagged 0 stayed where the potentials put them, and those tagged 2 moved as one body. The undoped stacks' and crystalline oxides' values were calculated beforehand in our DFT code, with the same PAW files. A threshold shift is the vacuum step of a blank, which is the same stack with a layer of HfO₂, less this stack's. The learned potential is poor for open 4f shells, so it melted Y in place of Dy, and only the DFT relaxation tells the two apart. There Dy is trivalent, with its 4f electrons held in the core, so their levels are left out of the gap.", "check_against_measurements": "This method missed its check: for six elements, differences between mean shifts were 0.32 V off, where 0.25 was allowed and predicting no change gives 0.44. That supports a large change's direction, and not its size. The other quantities are unchecked. Measured with Dy alone, in other stacks: about −0.25 V from a 1 nm cap, of which an unknown share reached the interface (Van Elshocht et al., Journal of Vacuum Science and Technology B 27, 209, 2009). No measured shift was compared for Sn.", "limits": "There is no silicon channel, gate metal or fixed charge, and the layer was put at the interface by hand. The potentials have no explicit long-range electrostatics. PET-MAD's energies favour large dipoles more than r²SCAN's do, so it probably exaggerates differences between layers. The slab's free faces can set its gap. The melt's height is fixed by an assumed volume for each oxide, which the added thickness mostly repeats.", "note": "This is one small glass. Its step scatters from glass to glass by 0.6 to 1.2 V, depending on the layer, so only the mean of many is a prediction. A state's shares are as our DFT code divides it among the atoms, and another division would give other shares.", "caution": "Some of these results are doubtful; see the notes after them.", "zero_of_the_shifts": "The blank only adds HfO₂ to HfO₂, which should shift nothing, yet its vacuum step lies 0.26 ± 0.05 V from that of the stack with no layer, for an unknown cause. So the zero of these shifts is unsure by about that much, and those from the blank were mostly more negative than the measured ones. This layer's mean shift is negative from the blank and positive from the stack with no layer, so the calculation doesn't show which way it moves a threshold.", "threshold_shift_of_all_cells_V": {"mean": -0.245, "standard_error": 0.073, "cells": 123, "mean_from_the_stack_with_no_layer": 0.01}, "r2SCAN": {"vacuum_step_hafnia_less_silica_eV": -2.092, "slab_gap_eV": 3.42, "highest_filled_state_shares": {"O": 0.95, "Si": 0.02, "Hf": 0.0, "Sn": 0.0, "Dy": 0.03}, "lowest_empty_state_shares": {"O": 0.57, "Si": 0.0, "Hf": 0.22, "Sn": 0.18, "Dy": 0.03}, "threshold_shift_V": 0.389, "largest_force_left_eV_per_angstrom": 0.075, "dopants": {"Dy": {"effective_coordination_number": 5.0, "oxygen_bond_angstrom": 2.254, "share_of_its_oxygens_on_Si": 0.48, "share_of_its_oxygens_on_Hf": 0.48}, "Sn": {"effective_coordination_number": 5.13, "oxygen_bond_angstrom": 2.049, "share_of_its_oxygens_on_Si": 0.09, "share_of_its_oxygens_on_Hf": 0.82}}, "Si_O_Si_bridges": 43, "oxygens_on_one_Si": 10, "O_O_bonds": 0}, "structure_from_the_learned_potentials": {"cell_angstrom": [10.5, 10.5, 29.0], "elements": "O O O O O Si Si Si Si O Si Si O O O O O O O O Si Si O O Si Si O O O O Si O O Si Si O O Si O O Si Si Si Si O Si O O O O O O Si Si O O O Si O O O O O Si O O O O O Si O O Hf O Hf Hf Hf Hf O O O O O O O O O O O Hf O O O O O O O O O O O O O O Hf Hf Hf O O O O O Hf Hf Hf O O O O O Hf Hf Hf Hf Hf Hf O Hf O Hf Hf O O O O O Hf Hf O O Hf O O O O O O O O O O O O O Sn Dy O Dy Sn O O Dy Dy Dy Dy", "tags": "011010011110010011100101011000111100001111111011100001110000000000111001221111211121211221222121121212211212212121211212122122221122111121222112111111111111111111111", "positions_angstrom": [[1.5, 6.109, 8.464], [9.431, 5.862, 12.261], [7.965, 2.055, 11.985], [9.453, 1.032, 5.137], [9.417, 8.086, 13.934], [4.208, 8.184, 6.142], [9.647, 2.476, 5.932], [8.911, 9.073, 12.753], [0.057, 9.559, 10.294], [3.948, 9.413, 10.564], [7.59, 3.632, 9.258], [3.072, 6.487, 8.331], [7.533, 4.379, 7.834], [7.311, 6.568, 10.867], [8.498, 3.562, 5.519], [2.8, 2.696, 7.456], [2.214, 1.652, 9.741], [2.625, 1.556, 12.448], [5.043, 7.502, 12.0], [9.347, 2.106, 7.495], [7.524, 4.675, 6.247], [8.779, 5.842, 10.809], [7.769, 8.031, 7.576], [1.228, 10.254, 11.137], [6.704, 9.218, 7.606], [0.294, 7.127, 8.753], [9.863, 8.63, 11.471], [3.265, 4.152, 5.372], [8.193, 6.123, 5.863], [9.105, 8.671, 5.336], [1.605, 1.328, 11.242], [5.672, 1.91, 13.782], [9.491, 0.058, 9.577], [6.936, 1.936, 10.756], [9.963, 10.041, 5.649], [0.976, 9.902, 5.129], [5.645, 8.907, 6.421], [2.952, 1.328, 8.321], [5.917, 0.699, 10.789], [0.599, 5.43, 14.099], [6.672, 7.365, 12.127], [3.772, 7.835, 10.979], [9.434, 1.703, 12.623], [5.969, 3.385, 14.324], [9.735, 6.582, 9.776], [2.338, 2.895, 5.9], [4.961, 4.437, 13.701], [3.789, 6.787, 9.749], [6.288, 3.396, 10.279], [3.351, 7.867, 7.495], [0.69, 3.065, 5.768], [9.98, 10.101, 7.271], [4.397, 5.188, 6.01], [5.048, 10.286, 9.759], [5.959, 9.163, 9.041], [7.501, 3.941, 14.664], [5.934, 4.643, 5.807], [2.359, 10.478, 5.744], [3.961, 5.355, 7.578], [3.424, 9.337, 5.322], [2.252, 0.192, 7.376], [2.692, 1.472, 5.15], [4.458, 0.77, 8.585], [8.807, 7.499, 6.469], [10.143, 7.243, 7.332], [4.354, 6.725, 5.395], [0.812, 8.55, 9.282], [7.877, 1.988, 9.353], [8.676, 4.367, 10.172], [9.003, 0.622, 8.052], [7.481, 0.161, 7.623], [10.25, 3.569, 16.573], [3.829, 5.091, 23.442], [4.979, 3.34, 23.867], [7.766, 8.799, 19.71], [2.799, 1.691, 19.684], [1.271, 4.869, 15.795], [0.301, 6.849, 18.39], [10.229, 3.35, 23.871], [9.509, 8.288, 18.817], [6.51, 8.805, 18.165], [1.29, 3.344, 20.276], [2.537, 3.348, 23.818], [5.573, 3.17, 15.985], [5.299, 5.092, 22.053], [9.292, 0.105, 13.018], [3.993, 8.413, 17.831], [5.298, 8.593, 22.05], [10.225, 10.349, 23.866], [5.172, 10.473, 17.872], [7.783, 10.348, 23.816], [7.825, 8.597, 21.859], [5.3, 1.595, 22.048], [4.445, 5.043, 18.221], [2.534, 10.345, 23.813], [8.775, 2.974, 18.85], [1.157, 1.657, 18.323], [2.578, 1.6, 21.858], [3.801, 3.327, 20.096], [2.576, 8.599, 21.854], [1.922, 10.474, 15.169], [4.976, 10.344, 23.863], [4.974, 6.842, 23.866], [3.225, 5.264, 15.821], [2.782, 9.007, 16.142], [1.164, 10.35, 22.34], [2.902, 8.566, 19.65], [7.827, 5.096, 21.861], [10.225, 6.846, 23.867], [7.372, 8.833, 12.293], [7.782, 6.85, 23.816], [6.829, 6.598, 13.533], [6.417, 3.344, 22.341], [7.556, 1.559, 19.743], [1.167, 3.35, 22.342], [5.593, 6.864, 16.144], [6.969, 6.829, 19.984], [7.829, 1.599, 21.86], [6.502, 10.367, 20.245], [7.786, 3.347, 23.818], [3.064, 5.118, 19.781], [3.826, 8.593, 23.439], [9.077, 8.597, 23.444], [7.816, 4.954, 19.666], [6.413, 6.844, 22.342], [9.08, 5.096, 23.445], [2.532, 6.849, 23.809], [3.832, 1.594, 23.442], [4.113, 6.915, 19.869], [0.216, 3.476, 18.601], [6.415, 10.345, 22.341], [0.048, 8.599, 22.054], [2.676, 7.72, 14.701], [3.926, 1.858, 17.91], [6.713, 1.341, 17.912], [6.695, 3.364, 20.259], [9.08, 1.599, 23.445], [5.509, 6.849, 18.026], [0.05, 1.602, 22.054], [2.578, 5.094, 21.856], [1.162, 6.848, 22.338], [7.153, 5.108, 17.82], [9.747, 5.336, 19.22], [0.048, 5.098, 22.052], [1.39, 10.216, 20.158], [3.896, 10.394, 19.505], [9.755, 0.31, 16.907], [1.532, 6.905, 20.062], [4.417, 10.261, 16.027], [0.134, 2.012, 11.543], [1.503, 8.736, 17.917], [2.387, 2.83, 15.65], [0.158, 6.422, 16.501], [8.98, 0.101, 19.739], [0.086, 10.254, 18.571], [3.634, 1.346, 14.281], [1.712, 4.885, 18.127], [8.734, 5.811, 14.259], [3.884, 3.636, 16.889], [2.47, 7.53, 11.818], [9.787, 2.377, 14.022], [0.429, 1.515, 15.615], [4.596, 6.415, 14.339], [0.911, 7.345, 13.146], [7.66, 3.196, 16.79]]}, "structure_after_r2SCAN": {"cell_angstrom": [10.5, 10.5, 29.0], "elements": "O O O O O Si Si Si Si O Si Si O O O O O O O O Si Si O O Si Si O O O O Si O O Si Si O O Si O O Si Si Si Si O Si O O O O O O Si Si O O O Si O O O O O Si O O O O O Si O O Hf O Hf Hf Hf Hf O O O O O O O O O O O Hf O O O O O O O O O O O O O O Hf Hf Hf O O O O O Hf Hf Hf O O O O O Hf Hf Hf Hf Hf Hf O Hf O Hf Hf O O O O O Hf Hf O O Hf O O O O O O O O O O O O O Sn Dy O Dy Sn O O Dy Dy Dy Dy", "tags": "011010011110010011100101011000111100001111111011100001110000000000111001221111211121211221222121121212211212212121211212122122221122111121222112111111111111111111111", "positions_angstrom": [[1.5, 6.109, 8.464], [9.288, 6.009, 12.303], [7.836, 2.081, 11.956], [9.453, 1.032, 5.137], [9.337, 8.245, 13.954], [4.208, 8.184, 6.142], [9.647, 2.476, 5.932], [8.853, 9.248, 12.788], [0.019, 9.595, 10.296], [3.846, 9.422, 10.472], [7.489, 3.674, 9.277], [3.072, 6.487, 8.331], [7.533, 4.379, 7.834], [7.258, 6.769, 10.89], [8.498, 3.562, 5.519], [2.8, 2.696, 7.456], [2.191, 1.659, 9.726], [2.473, 1.692, 12.448], [5.021, 7.681, 11.98], [9.347, 2.106, 7.495], [7.524, 4.675, 6.247], [8.673, 5.951, 10.837], [7.769, 8.031, 7.576], [1.177, 10.306, 11.144], [6.704, 9.218, 7.606], [0.278, 7.114, 8.763], [9.778, 8.732, 11.495], [3.265, 4.152, 5.372], [8.193, 6.123, 5.863], [9.105, 8.671, 5.336], [1.52, 1.397, 11.208], [5.385, 2.189, 13.626], [9.463, 0.088, 9.574], [6.824, 1.953, 10.717], [9.963, 10.041, 5.649], [0.976, 9.902, 5.129], [5.645, 8.907, 6.421], [2.952, 1.328, 8.321], [5.858, 0.678, 10.783], [0.448, 5.59, 14.045], [6.633, 7.551, 12.171], [3.734, 7.866, 10.964], [9.34, 1.849, 12.538], [5.67, 3.65, 14.2], [9.728, 6.565, 9.804], [2.338, 2.895, 5.9], [4.686, 4.742, 13.612], [3.757, 6.785, 9.767], [6.143, 3.391, 10.226], [3.351, 7.867, 7.495], [0.69, 3.065, 5.768], [9.98, 10.101, 7.271], [4.397, 5.188, 6.01], [5.014, 10.265, 9.736], [5.953, 9.153, 9.041], [7.191, 4.155, 14.623], [5.934, 4.643, 5.807], [2.359, 10.478, 5.744], [3.961, 5.355, 7.578], [3.424, 9.337, 5.322], [2.252, 0.192, 7.376], [2.692, 1.472, 5.15], [4.458, 0.77, 8.585], [8.807, 7.499, 6.469], [10.143, 7.243, 7.332], [4.354, 6.725, 5.395], [0.777, 8.537, 9.336], [7.822, 2.042, 9.358], [8.477, 4.466, 10.256], [9.003, 0.622, 8.052], [7.481, 0.161, 7.623], [9.829, 3.791, 16.482], [3.308, 5.381, 23.343], [4.458, 3.63, 23.768], [7.299, 9.076, 19.612], [2.308, 1.987, 19.59], [0.979, 5.056, 15.762], [-0.196, 7.109, 18.216], [9.708, 3.639, 23.772], [9.02, 8.561, 18.683], [6.063, 9.096, 18.076], [0.782, 3.635, 20.178], [2.016, 3.637, 23.719], [5.17, 3.349, 15.844], [4.778, 5.381, 21.954], [9.292, 0.269, 13.056], [3.53, 8.712, 17.806], [4.777, 8.883, 21.952], [9.704, 10.638, 23.767], [4.725, 10.756, 17.857], [7.262, 10.637, 23.718], [7.304, 8.886, 21.76], [4.779, 1.884, 21.949], [3.992, 5.359, 18.179], [2.013, 10.634, 23.715], [8.324, 3.247, 18.798], [0.682, 1.936, 18.228], [2.057, 1.889, 21.76], [3.286, 3.632, 20.006], [2.055, 8.888, 21.755], [1.594, 10.774, 15.158], [4.455, 10.633, 23.764], [4.453, 7.131, 23.767], [2.916, 5.508, 15.74], [2.404, 9.27, 16.064], [0.643, 10.639, 22.242], [2.377, 8.851, 19.576], [7.306, 5.385, 21.762], [9.704, 7.136, 23.768], [7.316, 9.032, 12.329], [7.261, 7.14, 23.718], [6.715, 6.814, 13.595], [5.897, 3.633, 22.242], [7.084, 1.844, 19.659], [0.646, 3.64, 22.244], [5.11, 7.227, 16.077], [6.477, 7.106, 19.856], [7.308, 1.889, 21.761], [6.007, 10.654, 20.137], [7.265, 3.637, 23.719], [2.562, 5.434, 19.701], [3.306, 8.882, 23.34], [8.556, 8.886, 23.346], [7.321, 5.224, 19.542], [5.892, 7.133, 22.243], [8.559, 5.386, 23.346], [2.012, 7.138, 23.711], [3.311, 1.883, 23.343], [3.598, 7.22, 19.837], [-0.265, 3.782, 18.497], [5.894, 10.634, 22.242], [-0.473, 8.888, 21.956], [2.308, 7.969, 14.658], [3.51, 2.143, 17.857], [6.266, 1.625, 17.833], [6.202, 3.64, 20.164], [8.56, 1.888, 23.347], [5.018, 7.184, 17.948], [-0.471, 1.892, 21.956], [2.057, 5.383, 21.758], [0.642, 7.137, 22.239], [6.691, 5.299, 17.701], [9.25, 5.633, 19.101], [-0.473, 5.387, 21.954], [0.862, 10.478, 20.057], [3.378, 10.682, 19.454], [9.272, 0.598, 16.798], [1.002, 7.191, 19.954], [4.068, 10.52, 15.987], [0.03, 2.076, 11.431], [1.024, 8.985, 17.788], [2.016, 3.1, 15.643], [-0.422, 6.543, 16.354], [8.5, 0.37, 19.635], [-0.404, 10.518, 18.449], [3.386, 1.629, 14.33], [1.228, 5.234, 18.037], [8.598, 5.996, 14.348], [3.573, 3.914, 16.844], [2.526, 7.514, 11.922], [9.635, 2.668, 13.87], [0.072, 1.76, 15.556], [4.27, 6.715, 14.197], [0.734, 7.419, 12.999], [7.269, 3.386, 16.701]]}, "notes_on_the_results": {"known_limit": "Where our DFT code holds a lanthanide's 4f shell in the core, it uses pslibrary's PAW files with an added f projector. That projector was set by agreement with VASP, so a repeat in VASP isn't wholly independent. "}, "run_times": ["melt and quench of 2 cells with the learned potential PET-MAD, 64 runs (165 atoms): 2,145 to 5,283 s each on 4 vCPUs (AMD EPYC, Intel Xeon).", "r²SCAN relaxation in our DFT code, 126 runs (165 atoms): 118 to 1,327 s each on 16 vCPUs (AMD EPYC, Intel Xeon).", "HSE06 single point in our DFT code, 4 runs (165 atoms): 868 to 1,175 s each on 16 vCPUs (AMD EPYC, Intel Xeon)."]}